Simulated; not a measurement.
{"series": "The ions of ZrFₙ(OH), in the gas", "what_changes": "the number of F ligands, n", "about": "These values are gathered from the members' own records, and the series may have further members that aren't given here. A pair of members is compared in the methods that have both. The methods disagree on it if two put it in opposite orders, each by more than any stated margin, and it's otherwise too close to tell if one is within that margin. Signs are counted likewise. A percentage is null where the mean size is within the margin. Agreement between methods doesn't show that they're right.", "quantities": [{"quantity": "the vertical ionisation energy, in eV", "methods_and_checks": ["Single points in PySCF, in a triple-zeta basis with diffuse functions (quadruple zeta for CCSD(T)), on ωB97X-D3(BJ) structures, with a shared spin–orbit shift and, unless the value is vertical, zero-point energy. A member may never have been made. The check that follows covers only the members that are marked as within it. On 24 measured vertical ionisation energies of transition metals' compounds (d⁰ and d¹⁰ halides and oxides, metallocenes and two carbonyls), ωB97M-V is off by a mean of 0.22 eV (2.3%), which passes the limit of 5% that was set beforehand, as do its trends."], "members": [{"member": "Zr(OH)", "note": "In the reference determinant of B2GP-PLYP-D3(BJ), Zr(OH) is a mixture of spins (⟨S²⟩ is 0.98, against 0.75 for a pure doublet), which makes B2GP-PLYP-D3(BJ) less sure.", "ωB97M-V": 6.22, "PBE0-D3(BJ)": 6.01, "r²SCAN-D4": 6.02, "B2GP-PLYP-D3(BJ)": 6.14, "CCSD(T)": 6.37}, {"member": "ZrF(OH)", "note": "The lowest state of ZrF(OH)⁺ at the neutral's structure differs from the neutral's by more than one electron's orbital, so a spectrum's first strong band may be another's. The singlet of ZrF(OH) lies too close to its triplet to be sure of its spin.", "ωB97M-V": 6.75, "PBE0-D3(BJ)": 6.93, "r²SCAN-D4": 6.96, "B2GP-PLYP-D3(BJ)": 6.87, "CCSD(T)": 6.94}, {"member": "ZrF2(OH)", "ωB97M-V": 7.56, "PBE0-D3(BJ)": 7.63, "r²SCAN-D4": 7.58, "B2GP-PLYP-D3(BJ)": 7.59, "CCSD(T)": 7.6}, {"member": "ZrF3(OH)", "ωB97M-V": 12.89, "PBE0-D3(BJ)": 12.68, "r²SCAN-D4": 12.39, "B2GP-PLYP-D3(BJ)": 12.93, "CCSD(T)": 12.99}], "agreement": {"margin": 0.05, "all methods": {"on_each_member's_sign": {"agree": 4, "disagree": 0}, "on_each_pair's_order": {"agree": 6, "disagree": 0}}, "PBE0-D3(BJ) against ωB97M-V": {"on_each_member's_sign": {"agree": 4, "disagree": 0}, "on_each_pair's_order": {"agree": 6, "disagree": 0}, "mean_difference": -0.0425, "mean_absolute_difference_as_percent_of_the_mean_size": 2.0, "mean_absolute_difference_in_changes_between_members_as_percent_of_their_mean_size": 7.0}, "r²SCAN-D4 against ωB97M-V": {"on_each_member's_sign": {"agree": 4, "disagree": 0}, "on_each_pair's_order": {"agree": 6, "disagree": 0}, "mean_difference": -0.117, "mean_absolute_difference_as_percent_of_the_mean_size": 2.8, "mean_absolute_difference_in_changes_between_members_as_percent_of_their_mean_size": 11.3}, "B2GP-PLYP-D3(BJ) against ωB97M-V": {"on_each_member's_sign": {"agree": 4, "disagree": 0}, "on_each_pair's_order": {"agree": 6, "disagree": 0}, "mean_difference": 0.0275, "mean_absolute_difference_as_percent_of_the_mean_size": 0.8, "mean_absolute_difference_in_changes_between_members_as_percent_of_their_mean_size": 2.9}, "CCSD(T) against ωB97M-V": {"on_each_member's_sign": {"agree": 4, "disagree": 0}, "on_each_pair's_order": {"agree": 6, "disagree": 0}, "mean_difference": 0.12, "mean_absolute_difference_as_percent_of_the_mean_size": 1.4, "mean_absolute_difference_in_changes_between_members_as_percent_of_their_mean_size": 2.4}}}, {"quantity": "the adiabatic ionisation energy, in eV", "methods_and_checks": ["Single points in PySCF, in a triple-zeta basis with diffuse functions (quadruple zeta for CCSD(T)), on ωB97X-D3(BJ) structures, with a shared spin–orbit shift and, unless the value is vertical, zero-point energy. A member may never have been made. Each ion has the lowest form that any start reached. Other isomers weren't searched for, and may lie lower. The check that follows covers only the members that are marked as within it. On 23 measured adiabatic ionisation energies of transition metals' compounds (small oxides, carbonyls, Cp compounds and three monofluorides), ωB97M-V is off by a mean of 0.22 eV (2.9%), which passes the limit of 5% that was set beforehand, as do its trends."], "members": [{"member": "Zr(OH)", "note": "In the reference determinant of B2GP-PLYP-D3(BJ), Zr(OH) is a mixture of spins (⟨S²⟩ is 0.98, against 0.75 for a pure doublet), which makes B2GP-PLYP-D3(BJ) less sure.", "ωB97M-V": 6.21, "PBE0-D3(BJ)": 5.99, "r²SCAN-D4": 6.0, "B2GP-PLYP-D3(BJ)": 6.13, "CCSD(T)": 6.35}, {"member": "ZrF(OH)", "note": "The singlet of ZrF(OH) lies too close to its triplet to be sure of its spin.", "ωB97M-V": 6.58, "PBE0-D3(BJ)": 6.67, "r²SCAN-D4": 6.65, "B2GP-PLYP-D3(BJ)": 6.66, "CCSD(T)": 6.68}, {"member": "ZrF2(OH)", "ωB97M-V": 7.31, "PBE0-D3(BJ)": 7.33, "r²SCAN-D4": 7.29, "B2GP-PLYP-D3(BJ)": 7.35, "CCSD(T)": 7.37}, {"member": "ZrF3(OH)", "ωB97M-V": 11.79, "PBE0-D3(BJ)": 11.69, "r²SCAN-D4": 11.64, "B2GP-PLYP-D3(BJ)": 11.83, "CCSD(T)": 11.88}], "agreement": {"margin": 0.05, "all methods": {"on_each_member's_sign": {"agree": 4, "disagree": 0}, "on_each_pair's_order": {"agree": 6, "disagree": 0}}, "PBE0-D3(BJ) against ωB97M-V": {"on_each_member's_sign": {"agree": 4, "disagree": 0}, "on_each_pair's_order": {"agree": 6, "disagree": 0}, "mean_difference": -0.0525, "mean_absolute_difference_as_percent_of_the_mean_size": 1.3, "mean_absolute_difference_in_changes_between_members_as_percent_of_their_mean_size": 6.0}, "r²SCAN-D4 against ωB97M-V": {"on_each_member's_sign": {"agree": 4, "disagree": 0}, "on_each_pair's_order": {"agree": 6, "disagree": 0}, "mean_difference": -0.0775, "mean_absolute_difference_as_percent_of_the_mean_size": 1.4, "mean_absolute_difference_in_changes_between_members_as_percent_of_their_mean_size": 5.6}, "B2GP-PLYP-D3(BJ) against ωB97M-V": {"on_each_member's_sign": {"agree": 4, "disagree": 0}, "on_each_pair's_order": {"agree": 6, "disagree": 0}, "mean_difference": 0.02, "mean_absolute_difference_as_percent_of_the_mean_size": 0.8, "mean_absolute_difference_in_changes_between_members_as_percent_of_their_mean_size": 2.7}, "CCSD(T) against ωB97M-V": {"on_each_member's_sign": {"agree": 4, "disagree": 0}, "on_each_pair's_order": {"agree": 6, "disagree": 0}, "mean_difference": 0.0975, "mean_absolute_difference_as_percent_of_the_mean_size": 1.2, "mean_absolute_difference_in_changes_between_members_as_percent_of_their_mean_size": 1.4}}}, {"quantity": "the adiabatic electron affinity, in eV", "methods_and_checks": ["Single points in PySCF, in a triple-zeta basis with diffuse functions (quadruple zeta for CCSD(T)), on ωB97X-D3(BJ) structures, with a shared spin–orbit shift and, unless the value is vertical, zero-point energy. A member may never have been made. Each ion has the lowest form that any start reached. Other isomers weren't searched for, and may lie lower. The check that follows covers only the members that are marked as within it. On 36 measured adiabatic electron affinities of transition metals' compounds (mostly oxides and carbonyls, with only two halides), ωB97M-V is off by a mean of 0.20 eV (9.8%), which passes the limit of 12% that was set beforehand, as do its trends."], "members": [{"member": "Zr(OH)", "note": "In the reference determinant of B2GP-PLYP-D3(BJ), Zr(OH) is a mixture of spins (⟨S²⟩ is 0.98, against 0.75 for a pure doublet), which makes B2GP-PLYP-D3(BJ) less sure. In the reference determinant of B2GP-PLYP-D3(BJ), Zr(OH)⁻ is a mixture of spins (⟨S²⟩ is 2.21, against 2.00 for a pure triplet), which makes B2GP-PLYP-D3(BJ) less sure.", "ωB97M-V": 0.44, "PBE0-D3(BJ)": 0.64, "r²SCAN-D4": 0.61, "B2GP-PLYP-D3(BJ)": 0.37, "CCSD(T)": 0.43}, {"member": "ZrF(OH)", "note": "The singlet of ZrF(OH) lies too close to its triplet to be sure of its spin.", "ωB97M-V": 0.88, "PBE0-D3(BJ)": 0.67, "r²SCAN-D4": 0.65, "B2GP-PLYP-D3(BJ)": 0.83, "CCSD(T)": 0.96}, {"member": "ZrF2(OH)", "ωB97M-V": 0.72, "PBE0-D3(BJ)": 0.65, "r²SCAN-D4": 0.6, "B2GP-PLYP-D3(BJ)": 0.75, "CCSD(T)": 0.85}, {"member": "ZrF3(OH)", "ωB97M-V": 0.19, "PBE0-D3(BJ)": 0.22, "r²SCAN-D4": 0.26, "B2GP-PLYP-D3(BJ)": 0.19, "CCSD(T)": 0.2}], "agreement": {"margin": 0.05, "all methods": {"on_each_member's_sign": {"agree": 4, "disagree": 0}, "on_each_pair's_order": {"agree": 3, "disagree": 0, "too_close_to_tell": 3}}, "PBE0-D3(BJ) against ωB97M-V": {"on_each_member's_sign": {"agree": 4, "disagree": 0}, "on_each_pair's_order": {"agree": 3, "disagree": 0, "too_close_to_tell": 3}, "mean_difference": -0.0125, "mean_absolute_difference_as_percent_of_the_mean_size": 22.9, "mean_absolute_difference_in_changes_between_members_as_percent_of_their_mean_size": 56.6}, "r²SCAN-D4 against ωB97M-V": {"on_each_member's_sign": {"agree": 4, "disagree": 0}, "on_each_pair's_order": {"agree": 3, "disagree": 0, "too_close_to_tell": 3}, "mean_difference": -0.0275, "mean_absolute_difference_as_percent_of_the_mean_size": 26.5, "mean_absolute_difference_in_changes_between_members_as_percent_of_their_mean_size": 59.1}, "B2GP-PLYP-D3(BJ) against ωB97M-V": {"on_each_member's_sign": {"agree": 4, "disagree": 0}, "on_each_pair's_order": {"agree": 6, "disagree": 0}, "mean_difference": -0.0225, "mean_absolute_difference_as_percent_of_the_mean_size": 6.7, "mean_absolute_difference_in_changes_between_members_as_percent_of_their_mean_size": 14.9}, "CCSD(T) against ωB97M-V": {"on_each_member's_sign": {"agree": 4, "disagree": 0}, "on_each_pair's_order": {"agree": 6, "disagree": 0}, "mean_difference": 0.0525, "mean_absolute_difference_as_percent_of_the_mean_size": 10.3, "mean_absolute_difference_in_changes_between_members_as_percent_of_their_mean_size": 20.9}}}, {"quantity": "the peak of the total cross section for ionisation by electrons, in Å²", "methods_and_checks": ["The binary-encounter-Bethe (BEB) model, on PySCF's Hartree–Fock orbitals with its threshold moved to DFT's ionisation energy, or on G₀W₀'s levels from ωB97X-D3(BJ). Both have core potentials beyond Ne. On 1 measured peak cross section of a transition metal's compound, BEB on Hartree–Fock's levels is off by 0.30 Å² (2.0%), but that is too few to judge."], "members": [{"member": "Zr(OH)", "note": "In the reference determinant of B2GP-PLYP-D3(BJ), Zr(OH) is a mixture of spins (⟨S²⟩ is 0.98, against 0.75 for a pure doublet), which makes B2GP-PLYP-D3(BJ) less sure.", "BEB on Hartree–Fock's levels": 7.91, "BEB on G₀W₀'s levels": 9.22}, {"member": "ZrF(OH)", "note": "The singlet of ZrF(OH) lies too close to its triplet to be sure of its spin.", "BEB on Hartree–Fock's levels": 7.47, "BEB on G₀W₀'s levels": 8.82}, {"member": "ZrF2(OH)", "BEB on Hartree–Fock's levels": 7.54, "BEB on G₀W₀'s levels": 8.96}, {"member": "ZrF3(OH)", "BEB on Hartree–Fock's levels": 7.93, "BEB on G₀W₀'s levels": 9.34}], "agreement": {"BEB on G₀W₀'s levels against BEB on Hartree–Fock's levels": {"on_each_member's_sign": {"agree": 4, "disagree": 0}, "on_each_pair's_order": {"agree": 6, "disagree": 0}, "mean_difference": 1.37, "mean_absolute_difference_as_percent_of_the_mean_size": 17.8, "mean_absolute_difference_in_changes_between_members_as_percent_of_their_mean_size": 22.3}}}, {"quantity": "the mean static electronic polarisability, in Å³", "methods_and_checks": ["ωB97M-V without its VV10 term, in PySCF, with all electrons in x2c-TZVPPall and diffuse functions. The polarisability is the electronic part alone, from the dipole in small static fields. The check that follows covers only the members that are marked as within it. On 16 measured polarisabilities (of hydrides, halides, three metallocenes and OsO4), ωB97M-V is off by a mean of 0.31 Å³ (3.6%), which passes the limit of 6% that was set beforehand, as do its trends."], "members": [{"member": "Zr(OH)", "note": "In the reference determinant of B2GP-PLYP-D3(BJ), Zr(OH) is a mixture of spins (⟨S²⟩ is 0.98, against 0.75 for a pure doublet), which makes B2GP-PLYP-D3(BJ) less sure.", "ωB97M-V": 17.5}, {"member": "ZrF(OH)", "note": "The singlet of ZrF(OH) lies too close to its triplet to be sure of its spin.", "ωB97M-V": 12.6}, {"member": "ZrF2(OH)", "ωB97M-V": 7.57}, {"member": "ZrF3(OH)", "ωB97M-V": 5.96}]}]}